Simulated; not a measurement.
{"film": "amorphous Y₂O₃", "gas": "HF", "bond": "Y–O", "reaction": "Y–O + HF → Y–F + H–O", "method": "Plane-wave PAW DFT in VASP 6.6.1, at Γ, in fixed periodic cells with one molecule and no spin. The learned potential PET-MAD, with D3(BJ), proposed paths from each bond's roomiest sides, chose the bonds that DFT repeats, and chose the optimiser's steps. r²SCAN+rVV10 converged every minimum and saddle on its own forces at 400 eV, and relaxed down both sides of each saddle. Vibrations, and the energies that an outcome or a doubt quotes, are also at those settings. The other energies are single points at those structures, at 600 eV and with harder PAW datasets for most non-metals, in r²SCAN+rVV10, r²SCAN, rev-vdW-DF2 and PBE0-D3(BJ), of which the last three may prefer other structures. The top and the products were also tried as a triplet and with opposed spins, in r²SCAN+rVV10.", "cells": "The film is modelled by 6 periodic cells, with no surface, which were chosen from 12 for a low energy and a wide gap. First the learned potential PET-MAD-S 1.6 quenched them from the melt at a median of about 600 K/ps, with springs to keep hot anions from pairing. r²SCAN, in an earlier build of our DFT code, then aged each by keeping whichever of over 100 local disturbances lowered it, and r²SCAN+rVV10 relaxed it to zero stress. This record uses 3 of them, with their atoms relaxed again in VASP.", "atoms_in_a_cell": {"O": 63, "Y": 42}, "check_against_measurements": "These reactions missed our check against the literature, which is thin, and covers only H₂O and H₂ at Si–O, Ge–O, Si–Si and Si–N. With zero-point energies, r²SCAN+rVV10's lowest energies of reaction were 0.5 to 1.6 eV under four measured enthalpies, in silica, a sodium silicate and amorphous silicon, with one sign right. That mean error of 1.1 eV, or 530% of their size, misses both our first mark of 35% and the looser 0.3 eV that replaced it. Looking afterwards, we found each measured value between our lowest and typical ones, so these quickly made cells' most strained bonds are probably weaker than those that such measurements see. Only two of three measured orders were right, as H₂ came out harder to free from silicon than from its nitride. Two barriers met their mark of 25% on average, which says little: H₂'s release from silicon was 36% too high, and SiO₂'s typical barrier for H₂O matched a value that a model only extrapolates from the growth of cracks.", "known_errors": "In 14 such reactions of small molecules, all four functionals put the top too low against CCSD(T), by 0.16 to 0.23 eV on average (12 to 18%). So their agreement doesn't bound the error, and a rate may be 10³ to 10⁴ times too high at 25 °C, though tunnelling would raise the true one. Their energies of reaction were 0.03 to 0.05 eV off (4 to 8%). At 26 bonds in films, none of them a sulphide or selenide, our second DFT code agreed in r²SCAN+rVV10 to about 0.01 eV (1 to 2%). So did a 2×2×2 mesh, but for In₂O₃ and silicon's Si–Si, where it was 0.05 to 0.08 eV higher (3 to 13%). The search can miss the molecule's lowest pose near a bond, which leaves a barrier too low. The rest is by the learned potential. In a cell twice as wide, tops moved by 0.05 eV on average (3%) and products by 0.08 eV (13%), mostly down. The choice of random bonds leaves a typical value unsure by about 0.2 eV (11% of a top, and 27% of an energy of reaction), and a lowest value depends on these cells' few most strained bonds. The search is less sure in a film with a metal. In three of six such cases, twice the effort found a top or products 0.3 to 0.4 eV lower (about half the lowest values' mean size). It moved medians by up to 0.4 eV (45% of their mean size) for H₂O, and by up to 1.9 eV (160%) for HBr in Al₂O₃, so a large molecule's typical values in a dense film mean little.", "definitions": "The molecule H–Y splits across one of the film's bonds M–X, to give M–Y and X–H. Here M is Y, X is O, and Y is the molecule's F. At a metal, Y usually ends among several cations, of which M is only one and needn't be the nearest, so a film's different bonds can give much the same products. Energies over the free gas include the strain of making room in a cell of fixed volume, which a surface would spare, and which can outweigh the bonds' own energies in a dense film or for a large molecule. The molecule reacts alone, inside the film. A second molecule, a surface, a charge or a radical can lower the barrier greatly. Other reactions, as where H goes to an atom that isn't bonded to M, weren't searched, and may be easier or end lower. These products too may lie lower once they have moved further apart. The top is the path's highest saddle, and the barrier counts from the lowest minimum found before it, which is usually the intact molecule near the bond or bound to M. Its way through the film to that minimum isn't included, and may be the slower step. The potential also proposed other forms of the molecule and of the products near the path's two ends, and the ways between those and the path weren't followed. The energy of reaction is that of the products' lowest form found. Where the film relaxed lower once the gas was taken away, energies count from that. Rates are for one bond, by harmonic transition-state theory, with no tunnelling or back reaction. Only the molecule, M, X and X's own H vibrate, none more softly than 60 cm⁻¹. A prefactor goes with the barrier as given, and so holds the zero-point term. The rate at 1 bar is the rate once there times the chance that a molecule is there, in equilibrium with an ideal gas, and free energies have each gas at 1 bar. The film needn't last at these temperatures.", "search": "The cells have 736 such bonds. The potential searched 24 at random, and 24 more whose tops or products were their cell's lowest in a quicker look at the rest. At the random ones it found the molecule falling apart once it was put there at 18, the molecule splitting at another bond first at 4 and products that didn't last at 2. Those counts aren't DFT's.", "summary_eV": {"the lowest top over the free gas": {"note": "Of the 6 bonds studied, the molecule falls apart with no barrier once it's put there at 5 and falls apart from a start with the bond already open at 1. The lowest start from which it falls apart lies about 1.0 eV under the free gas, in r²SCAN+rVV10. By the potential, the molecule splits at another bond first at 4 of 24 random bonds, so it may have easier ways to react."}, "the barrier at the bond with the lowest top": {"note": "Of the 6 bonds studied, the molecule falls apart with no barrier once it's put there at 5 and falls apart from a start with the bond already open at 1. By the potential, the molecule splits at another bond first at 4 of 24 random bonds, so it may have easier ways to react."}, "the lowest energy of reaction": {"r²SCAN+rVV10": -2.53, "r²SCAN": -2.34, "rev-vdW-DF2": -2.23, "PBE0-D3(BJ)": -2.42, "note": "M and X stay bonded."}, "a typical top over the free gas": {"note": "Of the 3 typical bonds studied, the molecule falls apart with no barrier once it's put there at 3."}, "a typical barrier": {"note": "None is given at a metal, where it would mostly measure dragging a bound molecule from another cation to a crowded bond."}, "a typical energy of reaction": {"r²SCAN+rVV10": -1.13, "r²SCAN": -0.93, "rev-vdW-DF2": -0.86, "PBE0-D3(BJ)": -0.96, "note": "It's over 3 bonds. M and X stay bonded at 3 of them."}}, "methods_agree_on": {"the sign of the lowest energy of reaction": true, "the sign of a typical energy of reaction": true, "the order of their energies of reaction": true}, "bonds": [{"cell": 1, "atoms_M_and_X": [82, 24], "chosen_for": "being typical", "outcome": "Once put beside the bond, the molecule falls apart with no barrier. It was let go from a structure that the potential had relaxed with the molecule held together, which is no minimum, and which r²SCAN+rVV10 at 400 eV puts about 0.2 eV over the free gas. The products' lowest form is 0.26 eV under the path's own end. M and X stay bonded in the products.", "over_the_free_gas_and_the_bare_film_eV": {"products": {"r²SCAN+rVV10": -1.2, "r²SCAN": -0.99, "rev-vdW-DF2": -0.91, "PBE0-D3(BJ)": -1.0}}, "r²SCAN+rVV10": {"zero-point_energies_to_add_eV": {"products": 0.1}, "bare_film": {"M's_neighbours_Å": "O 2.21, O 2.26, O 2.27, O 2.28, O 2.31, O 2.50", "X's_neighbours_Å": "Y 2.19, Y 2.21, Y 2.26, Y 2.33", "angles_at_X_from_M_degrees": [94, 106, 132], "distances_Å": {"M–X": 2.21}, "Bader_charges": {"M": 2.18, "X": -1.44}, "gap_at_Γ_eV": {"r²SCAN+rVV10": 4.28, "PBE0-D3(BJ)": 6.05}}, "products": {"distances_Å": {"M–X": 2.37, "M–Y": 2.46, "Y–H": 3.55, "X–H": 0.98}, "Bader_charges": {"M": 2.21, "X": -1.38, "Y": -0.85, "H": 0.59}, "Y's_neighbours_Å": "Y 2.38, Y 2.39, Y 2.46, Y 2.50", "other_bonds_changed": {"made": {"O–Y": 1, "Y–F(Y)": 3}, "parted": {"O(X)–Y": 1}}, "gap_at_Γ_eV": {"r²SCAN+rVV10": 4.24, "PBE0-D3(BJ)": 6.02}}, "atoms_about_M_in_the_products_Å": "Y(M) 0.00 0.00 0.00; O -0.27 1.21 -1.89; O -0.49 1.91 1.12; O -1.06 -0.87 1.82; O 1.48 -1.50 -0.89; O(X) -1.20 -1.74 -1.06; F(Y) -2.29 0.74 -0.49; O 2.34 0.98 0.01; H(H) -0.73 -2.45 -0.56; Y -1.22 2.98 -0.77; Y 0.43 -1.82 -2.79; Y -2.25 0.52 -2.87; O -0.08 -4.09 0.70; Y -3.40 -2.29 -0.99; O -3.73 1.55 1.53; O 0.19 -3.97 -2.39; O -3.20 2.56 -2.24; O -4.32 -0.30 -1.77; Y -4.53 1.57 -0.56; Y -1.04 -5.18 -1.10", "rates": {"25 °C": {"free_energy_of_reaction_eV": -0.69}, "400 °C": {"free_energy_of_reaction_eV": -0.13}, "900 °C": {"free_energy_of_reaction_eV": 0.59}}}}, {"cell": 1, "atoms_M_and_X": [105, 33], "chosen_for": "being typical", "outcome": "Once put beside the bond, the molecule falls apart with no barrier. It was let go from a structure that the potential had relaxed with the molecule held together, which is no minimum, and which r²SCAN+rVV10 at 400 eV puts about 0.4 eV over the free gas. The products' lowest form is 0.12 eV under the path's own end. M and X stay bonded in the products.", "over_the_free_gas_and_the_bare_film_eV": {"products": {"r²SCAN+rVV10": -0.84, "r²SCAN": -0.65, "rev-vdW-DF2": -0.6, "PBE0-D3(BJ)": -0.71}}, "r²SCAN+rVV10": {"zero-point_energies_to_add_eV": {"products": 0.11}, "bare_film": {"M's_neighbours_Å": "O 2.17, O 2.21, O 2.25, O 2.29, O 2.33, O 2.39", "X's_neighbours_Å": "Y 2.20, Y 2.25, Y 2.37, Y 2.67", "angles_at_X_from_M_degrees": [97, 100, 149], "distances_Å": {"M–X": 2.25}, "Bader_charges": {"M": 2.19, "X": -1.46}, "gap_at_Γ_eV": {"r²SCAN+rVV10": 4.28, "PBE0-D3(BJ)": 6.05}}, "products": {"distances_Å": {"M–X": 2.27, "M–Y": 2.54, "Y–H": 3.82, "X–H": 1.0}, "Bader_charges": {"M": 2.22, "X": -1.42, "Y": -0.84, "H": 0.6}, "Y's_neighbours_Å": "Y 2.18, Y 2.44, Y 2.54", "other_bonds_changed": {"made": {"O–Y": 1, "Y–F(Y)": 2}}, "gap_at_Γ_eV": {"r²SCAN+rVV10": 4.23, "PBE0-D3(BJ)": 6.03}}, "atoms_about_M_in_the_products_Å": "Y(M) 0.00 0.00 0.00; O 1.13 -1.42 -1.10; O -0.62 1.70 -1.36; O(X) -0.31 1.50 1.68; O -0.01 -1.48 1.74; O -2.23 -0.80 0.27; O 1.95 1.49 -0.42; F(Y) 1.96 -0.27 1.60; H(H) -1.27 1.76 1.54; Y 1.23 3.09 1.07; Y -0.36 -0.18 3.50; Y 3.63 0.12 0.25; Y 1.88 -2.71 1.76; Y -2.02 3.30 -0.55; Y -3.39 0.28 1.96; O -2.85 2.39 1.34; O -1.96 1.30 3.71; O 3.99 -1.96 1.09; O 4.10 1.05 2.29; O -0.21 4.42 2.36; Y -1.90 3.40 3.20", "rates": {"25 °C": {"free_energy_of_reaction_eV": -0.31}, "400 °C": {"free_energy_of_reaction_eV": 0.27}, "900 °C": {"free_energy_of_reaction_eV": 1.04}}}}, {"cell": 2, "atoms_M_and_X": [66, 17], "chosen_for": "low products", "outcome": "Once put beside the bond, the molecule falls apart with no barrier. It was let go from a structure that the potential had relaxed with the molecule held together, which is no minimum, and which r²SCAN+rVV10 at 400 eV puts about 0.7 eV under the free gas. The products' lowest form is 0.51 eV under the path's own end. M and X stay bonded in the products.", "over_the_free_gas_and_the_bare_film_eV": {"products": {"r²SCAN+rVV10": -2.53, "r²SCAN": -2.34, "rev-vdW-DF2": -2.23, "PBE0-D3(BJ)": -2.42}}, "r²SCAN+rVV10": {"zero-point_energies_to_add_eV": {"products": 0.08}, "bare_film": {"M's_neighbours_Å": "O 2.14, O 2.18, O 2.24, O 2.33, O 2.35, O 2.44", "X's_neighbours_Å": "Y 2.12, Y 2.18, Y 2.29", "angles_at_X_from_M_degrees": [98, 110], "distances_Å": {"M–X": 2.18}, "Bader_charges": {"M": 2.16, "X": -1.43}, "gap_at_Γ_eV": {"r²SCAN+rVV10": 4.14, "PBE0-D3(BJ)": 5.94}}, "products": {"distances_Å": {"M–X": 2.26, "M–Y": 2.49, "Y–H": 3.45, "X–H": 1.01}, "Bader_charges": {"M": 2.21, "X": -1.44, "Y": -0.85, "H": 0.64}, "Y's_neighbours_Å": "Y 2.28, Y 2.35, Y 2.49", "other_bonds_changed": {"made": {"O–Y": 3, "Y–F(Y)": 2}, "parted": {"O–Y": 2}}, "gap_at_Γ_eV": {"r²SCAN+rVV10": 4.21, "PBE0-D3(BJ)": 6.01}}, "atoms_about_M_in_the_products_Å": "Y(M) 0.00 0.00 0.00; O -1.20 -1.12 1.42; O -1.10 -1.51 -1.26; O(X) 1.61 1.59 0.13; O 1.76 -1.38 -0.51; O -0.57 1.16 -2.02; O -1.38 1.87 0.76; F(Y) 1.56 -0.48 1.88; H(H) 2.30 2.31 -0.02; Y 3.11 0.15 -1.43; Y 0.43 3.14 1.43; Y 2.65 -2.47 1.24; O 2.63 1.91 -2.58; O 1.15 -3.37 2.53; O 0.90 -0.60 4.38; Y 2.86 0.20 3.62; O 3.45 3.37 -0.01; O 1.00 4.78 0.14; O 3.87 -1.71 2.98; Y 3.82 3.78 -2.14", "rates": {"25 °C": {"free_energy_of_reaction_eV": -2.04}, "400 °C": {"free_energy_of_reaction_eV": -1.47}, "900 °C": {"free_energy_of_reaction_eV": -0.73}}}}, {"cell": 2, "atoms_M_and_X": [81, 24], "chosen_for": "being typical", "outcome": "Once put beside the bond, the molecule falls apart with no barrier. It was let go from a structure that the potential had relaxed with the molecule held together, which is no minimum, and which r²SCAN+rVV10 at 400 eV puts about 0.9 eV over the free gas. The products' lowest form is 0.67 eV under the path's own end. M and X stay bonded in the products.", "over_the_free_gas_and_the_bare_film_eV": {"products": {"r²SCAN+rVV10": -1.35, "r²SCAN": -1.14, "rev-vdW-DF2": -1.06, "PBE0-D3(BJ)": -1.18}}, "r²SCAN+rVV10": {"zero-point_energies_to_add_eV": {"products": 0.08}, "bare_film": {"M's_neighbours_Å": "O 2.19, O 2.20, O 2.25, O 2.32, O 2.41, O 2.47", "X's_neighbours_Å": "Y 2.16, Y 2.19, Y 2.25, Y 2.42", "angles_at_X_from_M_degrees": [107, 110, 133], "distances_Å": {"M–X": 2.19}, "Bader_charges": {"M": 2.15, "X": -1.43}, "gap_at_Γ_eV": {"r²SCAN+rVV10": 4.14, "PBE0-D3(BJ)": 5.94}}, "products": {"distances_Å": {"M–X": 2.32, "M–Y": 2.3, "Y–H": 3.23, "X–H": 1.02}, "Bader_charges": {"M": 2.18, "X": -1.42, "Y": -0.85, "H": 0.61}, "Y's_neighbours_Å": "Y 2.30, Y 2.33, Y 2.56, Y 2.59, Y 2.78, Y 2.81", "other_bonds_changed": {"made": {"O–Y": 1, "Y–F(Y)": 3}, "parted": {"O(X)–Y": 1, "O–Y": 1}}, "gap_at_Γ_eV": {"r²SCAN+rVV10": 4.29, "PBE0-D3(BJ)": 6.08}}, "atoms_about_M_in_the_products_Å": "Y(M) 0.00 0.00 0.00; O -0.92 1.18 -1.64; H(H) 0.01 1.37 1.82; F(Y) -2.30 -0.06 0.08; O(X) -0.95 1.48 1.50; O -0.60 -1.76 1.39; O -0.40 -1.88 -1.34; O 1.41 0.78 1.73; O 2.09 -0.15 -1.14; Y 0.72 -1.03 3.07; Y -2.20 -0.54 -2.47; Y -2.66 -2.31 0.57; Y -2.72 2.54 -0.92; Y -3.04 0.95 2.31; O -1.22 3.97 0.00; O -3.66 -1.70 -1.27; O 1.27 3.78 1.60; Y -0.90 3.68 2.26; O -3.89 0.89 -2.06; O -4.14 -0.98 1.64; O 0.62 0.76 4.47; Y 2.01 2.49 3.32; O -4.19 1.82 0.61; O -2.24 2.60 3.50; Y -5.04 0.00 -0.39", "rates": {"25 °C": {"free_energy_of_reaction_eV": -0.84}, "400 °C": {"free_energy_of_reaction_eV": -0.26}, "900 °C": {"free_energy_of_reaction_eV": 0.5}}}}, {"cell": 2, "atoms_M_and_X": [94, 16], "chosen_for": "a low top", "outcome": "With the bond already open, the molecule falls apart. It was let go from a structure that the potential had relaxed with the molecule held together, which is no minimum, and which r²SCAN+rVV10 at 400 eV puts about 1.0 eV under the free gas. In the settled film from which these energies count, M and X have parted with no gas.", "over_the_free_gas_and_the_bare_film_eV": {"products": {"r²SCAN+rVV10": -2.04, "r²SCAN": -1.85, "rev-vdW-DF2": -1.78, "PBE0-D3(BJ)": -1.95}}, "r²SCAN+rVV10": {"zero-point_energies_to_add_eV": {"products": 0.1}, "film_relaxed_lower_by_eV": 0.03, "bare_film": {"M's_neighbours_Å": "O 2.11, O 2.13, O 2.20, O 2.29, O 2.29", "X's_neighbours_Å": "Y 2.15, Y 2.16, Y 2.21", "angles_at_X_from_M_degrees": [81, 89, 136], "distances_Å": {"M–X": 3.91}, "Bader_charges": {"M": 2.15, "X": -1.44}, "gap_at_Γ_eV": {"r²SCAN+rVV10": 4.19, "PBE0-D3(BJ)": 5.98}}, "products": {"distances_Å": {"M–X": 4.03, "M–Y": 2.33, "Y–H": 1.44, "X–H": 1.01}, "Bader_charges": {"M": 2.17, "X": -1.45, "Y": -0.84, "H": 0.67}, "Y's_neighbours_Å": "Y 2.32, Y 2.33", "other_bonds_changed": {"made": {"O–Y": 1, "O–Y(M)": 1, "Y–F(Y)": 1}, "parted": {"O–Y": 1}}, "gap_at_Γ_eV": {"r²SCAN+rVV10": 4.2, "PBE0-D3(BJ)": 6.0}}, "atoms_about_M_in_the_products_Å": "Y(M) 0.00 0.00 0.00; O -1.59 1.23 0.70; O 0.63 1.14 -1.72; O 0.67 -1.07 1.81; F(Y) -1.39 -1.81 0.47; O 0.87 -1.72 -1.31; O 1.66 1.48 0.79; H(H) -1.94 -2.54 -0.63; Y 1.38 -2.95 0.65; Y -1.41 -2.67 2.63; O(X) -2.31 -2.95 -1.48; O -2.94 -0.82 2.69; Y -0.28 -3.44 -2.48; Y -3.60 -1.33 -2.43; O -2.58 -4.36 1.24; Y -3.84 -4.39 -0.60; O -5.15 -3.06 -2.33", "rates": {"25 °C": {"free_energy_of_reaction_eV": -1.52}, "400 °C": {"free_energy_of_reaction_eV": -0.94}, "900 °C": {"free_energy_of_reaction_eV": -0.19}}}}, {"cell": 3, "atoms_M_and_X": [95, 32], "chosen_for": "a low top", "outcome": "Once put beside the bond, the molecule falls apart with no barrier. It was let go from a structure that the potential had relaxed with the molecule held together, which is no minimum, and which r²SCAN+rVV10 at 400 eV puts about 0.9 eV under the free gas.", "over_the_free_gas_and_the_bare_film_eV": {"products": {"r²SCAN+rVV10": -2.13, "r²SCAN": -1.96, "rev-vdW-DF2": -1.87, "PBE0-D3(BJ)": -2.08}}, "r²SCAN+rVV10": {"zero-point_energies_to_add_eV": {"products": 0.11}, "bare_film": {"M's_neighbours_Å": "O 2.19, O 2.22, O 2.22, O 2.25, O 2.32, O 2.83", "X's_neighbours_Å": "Y 2.14, Y 2.20, Y 2.32", "angles_at_X_from_M_degrees": [96, 131], "distances_Å": {"M–X": 2.32}, "Bader_charges": {"M": 2.19, "X": -1.45}, "gap_at_Γ_eV": {"r²SCAN+rVV10": 4.2, "PBE0-D3(BJ)": 5.98}}, "products": {"distances_Å": {"M–X": 3.36, "M–Y": 2.38, "Y–H": 1.5, "X–H": 0.99}, "Bader_charges": {"M": 2.19, "X": -1.44, "Y": -0.84, "H": 0.66}, "Y's_neighbours_Å": "Y 2.25, Y 2.38", "other_bonds_changed": {"made": {"O(X)–Y": 1, "Y–F(Y)": 1}}, "gap_at_Γ_eV": {"r²SCAN+rVV10": 4.28, "PBE0-D3(BJ)": 6.06}}, "atoms_about_M_in_the_products_Å": "Y(M) 0.00 0.00 0.00; O 1.09 -1.67 0.76; O -1.29 -1.11 -1.36; O -1.90 0.12 1.12; O 0.97 1.64 -1.13; F(Y) 1.11 0.72 1.98; H(H) 0.75 2.13 1.64; O 1.62 -1.03 -2.06; O(X) 0.37 3.02 1.43; Y -0.20 3.61 -0.68; Y 3.16 1.28 2.73; Y -1.35 3.28 2.83; O 1.00 5.23 -0.01; O 2.46 3.23 3.71; Y 1.76 4.87 2.15; O 0.00 4.79 3.74", "rates": {"25 °C": {"free_energy_of_reaction_eV": -1.6}, "400 °C": {"free_energy_of_reaction_eV": -1.01}, "900 °C": {"free_energy_of_reaction_eV": -0.25}}}}], "run_times": ["r²SCAN+rVV10 relaxation of the film alone, in VASP, 3 runs (105 atoms): 367 to 1,310 s each on 16 vCPUs (AMD EPYC, Intel Xeon).", "a search for the reaction's paths with the learned potential PET-MAD and D3(BJ), 3 runs (107 atoms): 4,345 to 4,820 s each on 8 vCPUs (AMD EPYC).", "r²SCAN+rVV10 search for the saddle and its two sides, in VASP, with the learned potential PET-MAD choosing the steps, 6 runs (107 atoms): 798 to 1,746 s each on 16 vCPUs (AMD EPYC, Intel Xeon).", "r²SCAN+rVV10 relaxation of the products, in VASP, with the learned potential PET-MAD choosing the steps, 6 runs (107 atoms): 312 to 901 s each on 16 vCPUs (AMD EPYC, Intel Xeon).", "single points in r²SCAN+rVV10, then rev-vdW-DF2, then r²SCAN, then PBE0-D3(BJ), in VASP, 11 runs (2 to 107 atoms): 238 to 3,724 s each on 16 vCPUs (AMD EPYC, Intel Xeon).", "r²SCAN+rVV10 vibrations of the reacting atoms, by finite differences, in VASP, 12 runs (105 to 107 atoms): 1,072 to 2,984 s each on 16 vCPUs (AMD EPYC, Intel Xeon).", "r²SCAN+rVV10 single points with no spin, opposed spins and as a triplet, in VASP, 6 runs (107 atoms): 783 to 1,465 s each on 16 vCPUs (AMD EPYC, Intel Xeon).", "r²SCAN+rVV10 relaxation of the film once the gas is taken out, in VASP, with the learned potential PET-MAD choosing the steps, 6 runs (105 atoms): 411 to 910 s each on 16 vCPUs (AMD EPYC).", "r²SCAN+rVV10 relaxation and vibrations of the free gas, in VASP (2 atoms): 341 s on 16 vCPUs (Intel Xeon)."]}